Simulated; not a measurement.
{"property": "XPS core-level shifts at a defect", "host": "α-Al₂O₃", "formula": "Al2O3", "space_group": "R-3c", "defect": "Ge on a site of Al next to Hf on a site of Al", "symbol": "Ge_Al–Hf_Al(-2)", "charge": -2, "series": ["Core-level shifts of Ge in α-Al₂O₃", "Core-level shifts of Hf in α-Al₂O₃", "Core-level shifts of the host's atoms around a guest on a site of Al next to Hf on a site of Al in α-Al₂O₃"], "method": "Every value is calculated by DFT, and not measured, in the plane-wave PAW program VASP 6.6.1. The cell has 190 sites, on a lattice from r²SCAN in our DFT code, with one mean-value k-point, a cutoff of 410 eV, a finer grid for the density than usual and the PAW files Al_GW, Ge_d_GW, Hf_sv_GW and O. The start is the lowest state of this charge in an earlier search of many sites, shapes and spins, in r²SCAN and HSE06. Its relaxation is in the meta-GGA r²SCAN, as a closed shell. That state's bonds, charges and core levels are used to choose at most three atoms, within 5.5 Å of the defect. On that structure, r²SCAN, the screened hybrid HSE06 and the GGA PBEsol give each one's binding energy as the difference of two total energies (ΔSCF), without and with a whole core hole. Its electron leaves the cell, the valence electrons relax, and the atoms and the other core electrons are held. The hole has no spin, and there is no spin–orbit coupling. Such an energy holds a constant of the PAW file, so only its shift is given, from a reference in the same supercell. Our own code aligns each cell with the perfect one by its far atoms' core levels, and takes out the potential of a charged defect's images, as Kumagai and Oba's point charges (Phys. Rev. B 89, 195205) in the crystal's calculated static permittivity. Bader charges are from critic2, with the smooth valence density summed in the whole density's basins, so they can differ from all-electron ones. The warm-ups start from neutral atoms' density, which in a charged cell draws a harmless warning from VASP's mixer (BRMIX).", "definitions": "A positive shift is to a higher binding energy. It's that between two peaks of one sample, with one Fermi level, in the limit of few defects. A defect that moves the Fermi level also moves all the peaks together, which isn't counted. A charged defect's own potential is counted, with no screening by free carriers or by a nearby defect of the other sign. The initial-state part is from the Kohn–Sham core level in the ground state, and the screening part is the rest, which is negative where the electrons screen the hole better than at the reference. The final state is the one that an SCF with a closed shell reached, and there are no satellites, widths or intensities. Few atoms lie beside a dilute defect, so a shift doesn't show that its peak could be seen. A small v is a vacancy.", "lab_check": "This method missed its lab check, whose mark was a mean miss of 25%. On 36 shifts of a host's atom with one or two known bonds changed, r²SCAN's mean miss was 0.63 eV, or 56% of the measured shifts' mean size (59% in HSE06 and 52% in PBEsol). Of the 34 that were measured at 0.3 eV or more, it gave 33 the right sign and 1 almost no shift, but it gave the smaller shift of Si–H in silicon the wrong sign. All are lines of O, C, Si, Ge or As, so no metal's line was checked, and none was measured at a lone defect in a bulk crystal. They are of the same bond at a surface, at an interface or in a film, where its strain, screening and charge differ. Our shift was too large in 13 of the 14 where our defect was charged (mostly O–H), and too small in 15 of the 22 where it was neutral. On 6 shifts between two forms of a guest, mostly in heavily doped or implanted samples, r²SCAN's mean miss was 2.55 eV (89%), with every sign right. Most of that miss is from two shifts in SiO₂ between forms of opposite charge, which it made about 2.5 times too large.", "known_error": "In our tests in r²SCAN, a cell about twice as large moved 35 shifts at 16 charged defects by a mean 0.02 eV (1.5% of their mean size) and at most 0.08, and 12 shifts at 6 neutral ones by a mean 0.04 eV (6%) and at most 0.15, at a deep defect in silicon. A cutoff of 600 eV with harder PAW files for the light elements moved 20 shifts by a mean 0.01 eV (0.7%). Like atoms' core levels in the perfect cells differ by up to 0.04 eV, and mostly by under 0.01, so a shift of under 0.1 eV means little. Searching 61 defects again, with three times the random moves, found a lower state at 7 of their 183 stable charges (4%).", "notes": ["In our tests on a few gas molecules, this PAW file for Hf, with its frozen core, made Hf 4f shifts from the HfO₂ molecule's line about 0.3 eV (19%) larger than all-electron ΔSCF's in PySCF.", "In our tests on a few gas molecules, the frozen core of this PAW file for Al put two Al 2p shifts a mean 0.15 eV (12%) off all-electron ΔSCF's in PySCF."], "lines": [{"line": "Ge 2p", "atom": "Ge1", "which": "the defect's own Ge", "neighbours_in_r²SCAN": "3 O at 2.04 Å and 1 Al at 2.46 Å", "Bader_charge_in_r²SCAN_e": 0.23, "against": "the line of Ge_Al(+1) in the same crystal", "shift_eV": {"r²SCAN": -5.05, "HSE06": -5.06, "PBEsol": -4.74}, "agreement_between_methods": "The three methods agree on the sign. They span 0.32 eV, or 6% of their mean size.", "parts_in_r²SCAN_eV": {"initial_state": -4.36, "screening": -0.69}, "alignment_and_images_included_in_r²SCAN_eV": -0.88, "reference_sites_in_r²SCAN": [{"neighbours": "6 O at 1.85 to 1.96 Å", "Bader_charge_e": 2.52}]}, {"line": "Hf 4f", "atom": "Hf2", "which": "the defect's own Hf", "neighbours_in_r²SCAN": "6 O at 1.98 to 2.21 Å", "Bader_charge_in_r²SCAN_e": 2.43, "against": "the line of Hf_Al(+1) in the same crystal", "note": "With the hole the far atoms feel only part of the charge that they do of a hole in the perfect crystal (67% in r²SCAN, 65% in HSE06 and 66% in PBEsol). So some charge may have fallen towards that hole, or another final state may lie close by, and this shift is less sure.", "shift_eV": {"r²SCAN": -2.87, "HSE06": -2.87, "PBEsol": -2.72}, "agreement_between_methods": "The three methods agree on the sign. They span 0.15 eV, or 5% of their mean size.", "parts_in_r²SCAN_eV": {"initial_state": -2.42, "screening": -0.45}, "alignment_and_images_included_in_r²SCAN_eV": -0.97, "reference_sites_in_r²SCAN": [{"neighbours": "6 O at 1.97 to 2.12 Å", "Bader_charge_e": 2.61}]}, {"line": "Al 2p", "atom": "Al12", "which": "the Al whose bonds the defect changes most, or one of several such, which is on or near a site of its own, 2.5 Å from the nearest part of the defect", "neighbours_in_r²SCAN": "3 O at 1.79 Å", "Bader_charge_in_r²SCAN_e": 2.42, "against": "the line of Al in the perfect crystal", "note": "With the hole the far atoms feel only part of the charge that they do of a hole in the perfect crystal (74% in PBEsol). So some charge may have fallen towards that hole, or another final state may lie close by, and this shift is less sure.", "shift_eV": {"r²SCAN": -1.36, "HSE06": -1.29, "PBEsol": -1.28}, "agreement_between_methods": "The three methods agree on the sign. They span 0.08 eV, or 6% of their mean size.", "parts_in_r²SCAN_eV": {"initial_state": -0.88, "screening": -0.48}, "alignment_and_images_included_in_r²SCAN_eV": -0.49, "reference_sites_in_r²SCAN": [{"neighbours": "6 O at 1.86 to 1.97 Å", "Bader_charge_e": 2.52}]}], "structure_in_r²SCAN": {"shape": "One Ge lies 0.62 Å from a 6-fold site of Al, with 3 O at 2.04 Å and 1 Al at 2.46 Å. One Hf lies 0.53 Å from a 6-fold site of Al, with 6 O at 1.98 to 2.21 Å. Those two atoms are 2.74 Å apart. Of the host's other atoms, these have drawn apart: Al–O from 1.97 to 2.61 Å, Al–O from 1.97 to 2.61 Å and Al–O from 1.97 to 2.61 Å.", "largest_force_eV_per_Å": 0.03, "triplet_above_the_closed_shell_at_this_structure_and_k_point_eV": 3.0, "nearest_and_most_shifted_atoms": {"columns": "atom, x, y and z (Å from the defect's middle), Bader charge (e), and initial-state shift (eV; Al 2p, Ge 2p, Hf 4f and O 1s) from its own site in the perfect crystal, or for one of the defect's own atoms from its reference", "rows": ["Ge1 0.000 0.000 1.369 +0.23 -4.36", "Hf2 0.000 0.000 -1.369 +2.43 -2.42", "O3 0.910 1.627 -0.686 -1.52 -1.36", "O4 -1.864 -0.026 -0.687 -1.52 -1.36", "O5 0.954 -1.601 -0.686 -1.52 -1.36", "O6 2.021 -0.128 1.587 -1.61 -1.06", "O7 -1.121 -1.687 1.587 -1.61 -1.06", "O8 -0.900 1.815 1.587 -1.61 -1.06", "O9 1.742 0.146 -2.727 -1.62 -0.94", "O10 -0.998 1.436 -2.727 -1.62 -0.94", "O11 -0.744 -1.582 -2.727 -1.62 -0.94", "Al12 0.000 0.000 3.829 +2.42 -0.88", "Al13 2.496 1.443 -1.471 +2.52 -0.83", "Al14 -2.497 1.440 -1.472 +2.52 -0.83", "Al15 0.002 -2.883 -1.471 +2.52 -0.83", "O16 0.977 1.494 3.764 -1.70 -0.32", "O17 1.511 -0.005 5.961 -1.66 -1.21", "O18 -0.760 -1.306 5.961 -1.66 -1.21", "O19 -0.751 1.311 5.961 -1.66 -1.21"]}, "references": {"Ge_Al(+1)": "One Ge lies on a 6-fold site of Al, with 6 O at 1.85 to 1.96 Å.", "Hf_Al(+1)": "One Hf lies on a 6-fold site of Al, with 6 O at 1.97 to 2.12 Å."}, "primitive_cell_Å": ["-4.7596 0.0000 0.0000", "2.3798 -4.1219 0.0000", "-2.3798 1.3740 4.3321"], "supercell_matrix": [[-2, -3, -1], [0, 2, -1], [3, 0, -1]], "nearest_image_Å": 12.7}, "run_times": ["r²SCAN relaxation in VASP, with core levels and a triplet's single point, 3 runs (190 atoms): 830 to 1,007 s each on 16 vCPUs (AMD EPYC).", "r²SCAN relaxation of the perfect cell in VASP, with core levels (190 atoms): 185 s on 16 vCPUs (Intel Xeon).", "r²SCAN single point in VASP, and its Bader charges in critic2, 4 runs (190 atoms): 328 to 443 s each on 16 vCPUs (AMD EPYC, Intel Xeon).", "r²SCAN single points without a core hole and with each, in VASP, from a semilocal warm-up, 5 runs (190 atoms): 386 to 793 s each on 16 vCPUs (AMD EPYC, Intel Xeon).", "HSE06 single point without a core hole, in VASP, from a semilocal warm-up, 4 runs (190 atoms): 898 to 1,825 s each on 16 vCPUs (AMD EPYC, Intel Xeon).", "HSE06 single point with a core hole, in VASP, from a semilocal warm-up, 7 runs (190 atoms): 895 to 1,859 s each on 16 vCPUs (AMD EPYC, Intel Xeon).", "PBEsol single points without a core hole and with each, in VASP, from a semilocal warm-up, 5 runs (190 atoms): 163 to 914 s each on 16 vCPUs (AMD EPYC, Intel Xeon).", "PBEsol single point without a core hole, in VASP, from a semilocal warm-up (190 atoms): 137 s on 16 vCPUs (AMD EPYC)."]}